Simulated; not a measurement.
{"what": "The least recoil energy that knocks Si(OH) off a surface, as in sputtering and in the ion step of plasma atomic layer etching", "surface": "α-quartz SiO₂(10-10) with 7.6 vicinal silanols per nm²", "kick": "It's given to the group Si(OH), led by its Si, along the outward normal. All its atoms get the same velocity, whereas a real collision usually hits one. Of a recoil of the Si alone, only 62% would be the motion of the group as a whole, so its threshold could be quite different.", "series": "Other records change the material, its ending, the modifier, its coverage, the kicked atoms or the angle.", "method": "Born–Oppenheimer molecular dynamics in plane-wave PAW DFT, with r²SCAN in VASP, a cutoff of 400 eV and no dipole correction. It has Γ alone, Gaussian smearing of 0.08 eV, whose free energy it follows, and the PAW files H, O and Si.", "search": "The kicked atoms are given one common velocity, and the rest start still, at 0 K. Velocity Verlet moves them on VASP's forces, with no thermostat and a time step that keeps each move under about 0.1 Å. As bonds stretch, the electrons are solved again from spin-polarised starts, and a lower state is taken. A trial near the threshold then goes back to about where that state became the lower. The energy that it still gains is added to the outward motion of the kicked atoms and their ligands. A trial ends once the leading atom has turned back, or has come clear, with whatever it carries, by 2.5 Å more than the covalent radii's sum and at least 4 Å, or by 0.8 Å less once it's over the whole slab and pulled by under 0.2 eV/Å. One that does neither in 1.6 ps or 700 steps, or that nears the slab's next image, counts as not leaving. One that is clear counts as leaving if it has energy to spare. That is its kinetic energy along the normal, less the binding that remains and the numerical drift of the total energy, of which a hot molecule, or one with atoms that weren't kicked, is charged only its rise's share. The binding comes from the slab and the fragment calculated apart, each neutral and as it stands. Kicks are tried until one that takes it off and one that doesn't lie within 6%. That assumes that a stronger kick never does less, which can fail where the atom runs into others or can take them with it. Where that seemed likely, a weaker kick was tried too.", "limits": "This is one site and one direction, and counts only the first flight. What leaves is taken to be neutral, and the electrons stay in their lowest state that was found. Their total spin is free to change, which a real flight may be too quick for, and would then cost more. There are no vibrations, which would spread the threshold, and no spin–orbit coupling, which would lower it for a heavy open-shell atom. It isn't the ion energy at which sputtering begins, since an ion passes on only part of its energy, and that has to be turned outwards.", "check_against_measurements": "Three thresholds in r²SCAN were checked against electron-beam damage. A threshold's largest part is the energy to free an atom, which was checked by 24 elements' cohesive energies, without zero-point or spin–orbit terms. In r²SCAN those are a mean of 0.36 eV (6%) off, and the differences between elements 0.51 eV (25%), of which 94% have the right sign. The three thresholds meet the marks that were set beforehand, and those differences miss theirs, of 20%. Neither check has a surface of this sort, so it's unchecked.", "slab": "H₂₀O₇₀Si₃₀, over 131 Å². The slab was cut from the bulk crystal, with six planes of Si. Its lowest layers are held at the bulk's places, and their cut bonds are capped with OH. Its top was annealed with the learned potential PET-MAD-S 1.6, and r²SCAN+rVV10 then chose among several forms. Its lattice is r²SCAN+rVV10's, from our DFT code. Its free atoms were relaxed in r²SCAN in VASP, to a largest force of 0.03 eV/Å.", "threshold_in_r²SCAN": {"eV": 25.4, "between_eV": [24.77, 26.13], "found": "as the middle of those two kicks, to within 2.7%", "the_Si_leaves_just_above_it_as": "SiO(OH)"}, "the_kicked_atoms": {"about": "In r²SCAN, before the kick. Bonds are judged by distance, up to 1.25 times the covalent radii's sum, but none is counted between a compound's cations, and only one for an H on a non-metal. Bader's charges scatter by about 0.1 e between like atoms.", "kicked_mass_Da": 45.1, "depth_of_the_Si_under_the_highest_atom_Å": 1.35, "bonds_to_the_rest_Å": {"Si–O": [1.61, 1.62, 1.62]}, "bonds_within_the_group_Å": {"Si–O": [1.62], "O–H": [0.98]}, "Bader_charges_e": {"the_kicked_Si": 3.22, "the_whole_group": 2.42, "mean_of_the_atoms_that_hold_it": {"O": -1.62}}, "the_slab's_gap_on_these_k_points_eV": 6.52}, "frozen_removal_energy": {"about": "The energy to take the kicked atoms far away with every atom frozen, theirs and the slab's, as single points on the r²SCAN structure. The slab and the free atoms are each neutral, and each the lowest that a few starting spins led to. The other methods start from r²SCAN's electronic states, and only rVV10 has long-range dispersion. Nothing relaxes, so it's more than a desorption energy.", "eV": {"r²SCAN": 16.47, "r²SCAN+rVV10": 16.71, "PBEsol": 16.63, "RPBE": 14.86, "HSE06": 16.29}, "the_methods": "agree that it costs energy", "spread_eV": 1.85, "spread_%_of_r²SCAN's": 11.2, "moments_in_r²SCAN_μB": {"free Si(OH)": 1, "the slab that is left": 3.0}}, "trials_in_r²SCAN": [{"kick_eV": 21.05, "outcome": "the Si turned back", "after_fs": 124, "steps_calculated": 109, "highest_rise_of_the_group's_centre_Å": 3.01, "gained_by_changes_of_spin_state_eV": 0.03, "drift_of_the_total_energy_%_of_the_kick": 1.6}, {"kick_eV": 23.36, "outcome": "the Si turned back", "after_fs": 117, "steps_calculated": 102, "highest_rise_of_the_group's_centre_Å": 3.14, "gained_by_changes_of_spin_state_eV": 0.03, "drift_of_the_total_energy_%_of_the_kick": 0.7}, {"kick_eV": 24.77, "outcome": "the Si turned back", "after_fs": 116, "steps_calculated": 100, "highest_rise_of_the_group's_centre_Å": 3.53, "gained_by_changes_of_spin_state_eV": 0.02, "drift_of_the_total_energy_%_of_the_kick": 1.1}, {"kick_eV": 26.13, "outcome": "SiO(OH) leaves", "after_fs": 169, "steps_calculated": 155, "highest_rise_of_the_group's_centre_Å": 5.21, "kinetic_energy_along_the_normal_eV": 0.79, "binding_that_remains_eV": 0.06, "spare_eV": 0.64, "gained_by_changes_of_spin_state_eV": 0.04, "drift_of_the_total_energy_%_of_the_kick": 0.9}, {"kick_eV": 29.2, "outcome": "Si(OH) leaves", "after_fs": 82, "steps_calculated": 87, "highest_rise_of_the_group's_centre_Å": 5.55, "kinetic_energy_along_the_normal_eV": 6.31, "binding_that_remains_eV": 0.59, "spare_eV": 5.53, "gained_by_changes_of_spin_state_eV": 0.01, "drift_of_the_total_energy_%_of_the_kick": 0.9}], "the_slowest_flight_that_left": {"about": "In r²SCAN, after the kick of 26.13 eV. The rise, the kinetic energy and the pull are along the normal, for the centre of mass of the kicked atoms with any ligands that hung on them, less any that have broken away. Their moment is that within the PAW spheres, which hold only part of it.", "columns": ["fs", "rise_Å", "kinetic_energy_eV", "the_cell's_potential_energy_eV", "pull_back_eV_per_Å", "moment_μB"], "rows": [[5.13, 0.53, 23.28, 2.8, 8.81, 0.0], [10.42, 1.03, 18.24, 7.11, 10.73, 0.0], [17.06, 1.57, 13.02, 10.99, 7.83, 0.23], [23.34, 2.01, 9.95, 13.1, 6.51, 0.33], [32.02, 2.52, 6.7, 15.22, 6.15, 0.36], [42.38, 3.01, 3.76, 16.82, 6.12, 0.38], [60.38, 3.52, 0.78, 17.32, 3.0, 0.48], [92.8, 4.01, 0.34, 20.18, -1.0, 0.41], [125.58, 4.52, 0.63, 18.18, -0.68, 0.28], [152.47, 5.0, 0.38, 18.53, 2.51, 0.41]], "hardest_pull_eV_per_Å": 10.73, "at_a_rise_of_Å": 1.03, "as_SiO(OH)_comes_clear": {"angle_from_the_normal_deg": 51, "kinetic_energy_of_its_sideways_motion_eV": 1.17, "kinetic_energy_of_its_rotation_and_vibration_eV": 1.25, "kinetic_energy_of_the_slab_eV": 4.93, "largest_move_of_an_atom_of_the_slab_Å": 1.97}}, "tests_of_the_method": {"The frozen removal energy in r²SCAN on a shifted 2×2 mesh": {"eV": 16.47, "difference_eV": 0.0, "difference_%": 0.0}}, "structure": {"about": "In Å, with atoms counted from 0.", "cell": [[11.121, 0.0, 0.0], [0.937, 11.766, 0.0], [0.0, 0.0, 23.0]], "symbols": ["Si", "Si", "Si", "Si", "Si", "O", "O", "O", "O", "O", "O", "O", "O", "O", "O", "O", "O", "O", "O", "O", "Si", "Si", "Si", "Si", "Si", "Si", "Si", "Si", "Si", "Si", "O", "O", "O", "O", "O", "O", "O", "O", "O", "O", "O", "O", "O", "O", "O", "Si", "Si", "Si", "Si", "Si", "O", "O", "O", "O", "O", "O", "O", "O", "O", "O", "O", "O", "O", "O", "O", "Si", "Si", "Si", "Si", "Si", "Si", "Si", "Si", "Si", "Si", "O", "O", "O", "O", "O", "O", "O", "O", "O", "O", "O", "O", "O", "O", "O", "H", "H", "H", "H", "H", "H", "H", "H", "H", "H", "O", "O", "O", "O", "O", "H", "H", "H", "H", "H", "O", "O", "O", "O", "O", "H", "H", "H", "H", "H"], "positions": [[2.844, 0.477, 3.166], [5.443, 5.183, 3.166], [8.042, 9.89, 3.166], [9.704, 2.83, 3.166], [1.182, 7.536, 3.166], [4.239, 1.069, 3.729], [6.838, 5.776, 3.729], [9.437, 10.482, 3.729], [11.099, 3.422, 3.729], [2.577, 8.129, 3.729], [1.736, 0.404, 4.334], [4.335, 5.11, 4.334], [6.935, 9.817, 4.334], [8.596, 2.757, 4.334], [11.196, 7.464, 4.334], [2.328, 3.493, 4.897], [4.928, 8.199, 4.897], [6.589, 1.14, 4.897], [9.188, 5.846, 4.897], [11.788, 10.552, 4.897], [5.005, 1.33, 5.123], [7.604, 6.037, 5.123], [10.203, 10.743, 5.123], [0.744, 3.684, 5.123], [3.343, 8.39, 5.123], [2.079, 11.135, 5.425], [3.741, 4.076, 5.425], [6.34, 8.782, 5.425], [8.002, 1.723, 5.425], [10.601, 6.429, 5.425], [4.744, 2.837, 5.647], [7.344, 7.544, 5.647], [9.004, 0.483, 5.648], [0.48, 5.189, 5.649], [3.079, 9.895, 5.649], [4.462, 0.29, 6.235], [7.06, 4.998, 6.236], [9.664, 9.704, 6.238], [11.328, 2.643, 6.236], [2.805, 7.349, 6.236], [0.943, 0.162, 6.816], [3.531, 4.865, 6.816], [6.135, 9.573, 6.815], [7.806, 2.516, 6.815], [10.41, 7.224, 6.816], [5.797, 11.035, 7.418], [7.463, 3.977, 7.418], [10.066, 8.684, 7.421], [0.603, 1.624, 7.421], [3.196, 6.327, 7.421], [1.915, 2.19, 8.189], [4.507, 6.889, 8.188], [7.109, 11.599, 8.181], [8.776, 4.545, 8.18], [11.379, 9.253, 8.185], [4.545, 10.898, 8.428], [6.208, 3.836, 8.424], [8.81, 8.545, 8.428], [10.467, 1.49, 8.426], [1.943, 6.194, 8.43], [4.261, 2.326, 9.438], [6.859, 7.017, 9.415], [9.459, 11.723, 9.414], [11.121, 4.668, 9.428], [2.601, 9.385, 9.438], [2.672, 2.551, 9.569], [5.272, 7.248, 9.563], [6.935, 0.189, 9.559], [9.534, 4.901, 9.562], [1.013, 9.614, 9.566], [4.063, 10.034, 9.714], [5.726, 2.972, 9.711], [8.315, 7.676, 9.706], [9.975, 0.622, 9.706], [1.456, 5.329, 9.714], [2.472, 4.1, 9.95], [5.072, 8.799, 9.943], [6.735, 1.739, 9.94], [9.336, 6.451, 9.944], [11.933, 11.164, 9.947], [2.27, 1.44, 2.0], [4.869, 6.147, 2.0], [7.468, 10.853, 2.0], [9.13, 3.794, 2.0], [11.729, 8.5, 2.0], [4.232, 10.776, 2.607], [5.894, 3.716, 2.607], [8.493, 8.422, 2.607], [10.154, 1.363, 2.607], [1.632, 6.069, 2.607], [1.326, 1.627, 2.058], [3.925, 6.333, 2.058], [6.524, 11.04, 2.058], [8.186, 3.98, 2.058], [10.785, 8.686, 2.058], [3.584, 10.234, 2.15], [5.246, 3.174, 2.15], [7.845, 7.88, 2.15], [9.506, 0.821, 2.15], [0.985, 5.527, 2.15], [2.125, 1.59, 10.776], [4.731, 6.291, 10.775], [7.327, 10.998, 10.769], [8.981, 3.943, 10.768], [11.585, 8.655, 10.774], [1.189, 1.637, 11.04], [3.798, 6.34, 11.047], [6.395, 11.052, 11.045], [8.046, 3.999, 11.038], [10.651, 8.704, 11.041], [4.208, 10.934, 11.048], [5.88, 3.872, 11.045], [8.428, 8.57, 11.044], [10.089, 1.518, 11.044], [1.583, 6.227, 11.05], [2.837, 0.051, 11.061], [5.443, 4.753, 11.061], [8.006, 9.458, 11.05], [9.664, 2.405, 11.05], [1.159, 7.114, 11.058]], "held_atoms": [0, 1, 2, 3, 4, 5, 6, 7, 8, 9, 10, 11, 12, 13, 14, 15, 16, 17, 18, 19, 20, 21, 22, 23, 24, 25, 26, 27, 28, 29, 80, 81, 82, 83, 84, 85, 86, 87, 88, 89, 90, 91, 92, 93, 94, 95, 96, 97, 98, 99], "kicked_atoms": [70, 110, 115], "direction_of_the_kick": [0, 0, 1], "moves_of_over_0.2_Å_by_the_end_of_the_trial_at_26.13_eV": {"O 41": [-0.24, -0.11, -0.02], "O 44": [-0.35, -0.01, -0.01], "Si 47": [-0.19, -0.05, 0.26], "O 50": [0.2, -0.08, -0.05], "O 51": [-0.09, -0.31, -0.11], "O 54": [-0.35, -0.34, 0.65], "O 55": [0.3, -0.19, 0.2], "O 56": [0.09, 0.19, 0.04], "O 57": [-0.38, 0.04, 0.1], "O 58": [0.41, -0.28, 0.32], "O 60": [-0.1, 0.58, 0.09], "O 61": [-0.85, 1.13, 0.2], "O 63": [-0.44, 1.1, 0.42], "O 64": [-0.12, -0.96, 0.27], "Si 66": [-0.66, 0.07, -0.09], "Si 68": [-0.38, 0.34, 0.16], "Si 69": [0.04, -0.38, 0.53], "Si 70": [0.03, -3.04, 5.26], "Si 72": [-0.63, 0.33, 0.18], "Si 73": [0.24, -0.25, 0.28], "Si 74": [-0.3, 0.1, 0.13], "O 75": [-1.05, -0.3, 0.08], "O 76": [-0.1, -1.16, 3.95], "O 77": [0.13, 0.16, -0.17], "O 78": [-1.21, 0.01, 0.13], "O 79": [0.2, -0.3, 0.28], "O 100": [0.22, -0.15, -0.08], "O 101": [-0.36, 0.34, 0.1], "O 103": [-0.2, 0.19, 0.09], "O 104": [0.07, 0.13, 0.81], "H 105": [1.58, -1.05, -0.54], "H 106": [-0.32, -0.06, 0.08], "H 107": [0.12, 0.36, 0.11], "H 108": [-0.17, 0.22, 0.19], "H 109": [0.07, -0.04, 0.75], "O 110": [-0.99, -4.89, 5.08], "O 112": [-0.18, 0.07, 0.26], "O 113": [-0.12, -0.13, 0.18], "O 114": [0.26, -0.01, 0.03], "H 115": [-1.01, -5.58, 5.9], "H 116": [0.08, -0.03, 0.2], "H 117": [-0.04, 0.08, 0.47], "H 118": [-0.15, -0.17, 0.0], "H 119": [0.79, 0.08, -0.13]}}, "run_times": ["r²SCAN relaxation in VASP (120 atoms): 450 s on 32 vCPUs (AMD EPYC).", "single point in VASP (r²SCAN), 6 runs (116 to 120 atoms): 94 to 1,119 s each on 32 vCPUs (AMD EPYC, Intel Xeon).", "single points of a free atom or molecule in VASP, in several spin states (r²SCAN), 3 runs (3 to 4 atoms): 36 to 75 s each on 16 vCPUs (AMD EPYC, Intel Xeon).", "a leg of a r²SCAN trajectory in VASP, 15 runs (120 atoms): 150 to 5,249 s each on 32 vCPUs (AMD EPYC, Intel Xeon).", "single points in VASP (r²SCAN, r²SCAN+rVV10, PBEsol, RPBE), 2 runs (117 to 120 atoms): 172 to 458 s each on 32 vCPUs (AMD EPYC).", "single points of a free atom or molecule in VASP, in several spin states (r²SCAN, r²SCAN+rVV10, PBEsol, RPBE) (3 atoms): 67 s on 16 vCPUs (AMD EPYC).", "r²SCAN single point in VASP, with Bader's charges by critic2 (120 atoms): 110 s on 32 vCPUs (Intel Xeon).", "single points in VASP (r²SCAN, HSE06), 2 runs (117 to 120 atoms): 401 to 1,513 s each on 32 vCPUs (AMD EPYC, Intel Xeon).", "single points of a free atom or molecule in VASP, in several spin states (r²SCAN, HSE06) (3 atoms): 65 s on 16 vCPUs (AMD EPYC)."]}